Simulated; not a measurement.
{"formula": "BaCaMgSbP", "space_group": "Cmc2_1", "property": "Seebeck coefficient against doping and temperature", "of": {"carriers": "electrons"}, "method": {"name": "Boltzmann equation at a constant relaxation time, on HSE06's bands with spin–orbit coupling, as our own script fitted them to its levels and r²SCAN's", "program": "The DFT code and BoltzTraP2 26.3.1", "known_error": "In our tests on 16 doped crystals with gaps under 1 eV in r²SCAN, it missed 66 measured coefficients by 20 μV/K in the median, and nine in ten by under 70. Our checks add no k-points between the lines that a note describes, so a value can occasionally be off by several times what they show, above all where many bands cross near an edge, as in a supercell."}, "notes": ["Each mass is that of one parabolic band with as many electrons and the same conductivity or Seebeck coefficient.", "While one sign of carrier conducts, the coefficient depends on how the relaxation time changes with energy, and not on its length. The second set of values has scattering in proportion to the density of states, which in doped crystals missed measurements by more, nearly always falling short, and sometimes had the wrong sign.", "The highest power factor is sought among the dopings of 10¹⁷ to 10²¹ per cm³ that give the coefficient the carriers' own sign, and leave the Fermi level within 0.5 eV of the gap.", "Doping only moves the Fermi level in the static crystal's bands, which is crude at 10²¹ per cm³. Phonon drag and polarons are left out, and whether the crystal can be so doped or so heated isn't calculated.", "The remaining notes are on the crystal's structure and ground state.", "Without spin–orbit coupling, a narrow gap in r²SCAN+rVV10 of a compound of Sb, Te, Hg or Tl can be too wide as well as too narrow."], "caution": "Some of these results are doubtful; see the notes after them.", "structure": {"cell": {"a": 4.514, "b": 17.364, "c": 7.668}, "sites": [["Ba", "4a", 0, 0.2166, 0], ["Ca", "4a", 0, 0.0333, 0.3654], ["Mg", "4a", 0, 0.4073, 0.1951], ["Sb", "4a", 0, 0.4344, 0.5741], ["P", "4a", 0, 0.1574, 0.6087]], "relaxed_in": "r²SCAN+rVV10", "starting_structure": "a calculated one from the Open Quantum Materials Database"}, "values": {"net_doping_per_cm3": [1e+18, 1e+19, 1e+20, 1e+21], "seebeck_coefficient_microvolt_per_K": {"300 K": [-396, -206, -66, -18], "600 K": [-489, -294, -123, -38], "900 K": [-545, -350, -169, -59]}, "seebeck_coefficient_with_scattering_by_density_of_states_microvolt_per_K": {"300 K": [-347, -161, -34, -17], "600 K": [-433, -238, -70, -11], "900 K": [-482, -286, -104, -4]}, "seebeck_coefficient_by_axis_microvolt_per_K": {"a": {"300 K": [-396, -206, -66, -19], "600 K": [-489, -294, -125, -37], "900 K": [-548, -352, -172, -56]}, "b": {"300 K": [-396, -206, -63, -2], "600 K": [-483, -287, -110, -22], "900 K": [-527, -331, -142, -55]}, "c": {"300 K": [-397, -207, -67, -20], "600 K": [-490, -294, -123, -43], "900 K": [-544, -351, -170, -75]}}, "conductivity_over_relaxation_time_1e18_per_ohm_m_s": {"300 K": [0.081, 0.8, 7.1, 36], "600 K": [0.074, 0.73, 6.6, 36], "900 K": [0.066, 0.66, 6.0, 34]}, "conductivity_over_relaxation_time_by_axis_1e18_per_ohm_m_s": {"a": {"300 K": [0.18, 1.8, 16, 89], "600 K": [0.16, 1.6, 15, 86], "900 K": [0.15, 1.5, 13, 81]}, "b": {"300 K": [0.028, 0.28, 2.4, 3.1], "600 K": [0.025, 0.25, 2.2, 4.0], "900 K": [0.021, 0.21, 1.8, 4.9]}, "c": {"300 K": [0.037, 0.36, 3.3, 17], "600 K": [0.034, 0.34, 3.1, 17], "900 K": [0.031, 0.3, 2.8, 17]}}, "undoped_seebeck_coefficient_microvolt_per_K": {"600 K": -303, "900 K": -222}, "undoped_seebeck_coefficient_with_scattering_by_density_of_states_microvolt_per_K": {"600 K": -765, "900 K": -531}, "undoped_seebeck_coefficient_by_axis_microvolt_per_K": {"a": {"600 K": -435, "900 K": -313}, "b": {"600 K": -496, "900 K": -302}, "c": {"600 K": 182, "900 K": 102}}, "undoped_conductivity_over_relaxation_time_1e18_per_ohm_m_s": {"600 K": 4.9e-05, "900 K": 0.0041}, "undoped_conductivity_over_relaxation_time_by_axis_1e18_per_ohm_m_s": {"a": {"600 K": 0.0001, "900 K": 0.0085}, "b": {"600 K": 1.5e-05, "900 K": 0.0012}, "c": {"600 K": 3.3e-05, "900 K": 0.0027}}, "undoped_carriers_of_each_sign_per_cm3": {"600 K": 430000000000000.0, "900 K": 4.1e+16}, "fermi_level_above_the_conduction_band_bottom_eV": {"300 K": [-0.05, 0.02, 0.15, 0.5], "600 K": [-0.17, -0.04, 0.13, 0.49], "900 K": [-0.3, -0.12, 0.1, 0.48]}, "conductivity_mass_in_electron_masses": {"300 K": [0.35, 0.35, 0.4, 0.78], "600 K": [0.38, 0.38, 0.43, 0.79], "900 K": [0.43, 0.43, 0.47, 0.82]}, "seebeck_mass_in_electron_masses": {"300 K": [0.47, 0.47, 0.49, 0.61], "600 K": [0.48, 0.48, 0.5, 0.63], "900 K": [0.5, 0.5, 0.52, 0.67]}, "highest_power_factor_over_relaxation_time_1e10_W_per_m_K2_s": {"300 K": 3.8, "600 K": 10, "900 K": 17}, "doping_at_that_power_factor_per_cm3": {"300 K": 3e+19, "600 K": 7e+19, "900 K": 1e+20}, "seebeck_coefficient_at_that_power_factor_microvolt_per_K": {"300 K": -138, "600 K": -142, "900 K": -144}, "gap_of_these_bands_eV": 1.19}, "ground_state": {"method": "r²SCAN+rVV10", "program": "dft", "energy_above_hull_meV_per_atom": 21, "magnetic_order": "none"}, "notes_on_the_results": {"notes": ["The bands are r²SCAN's, corrected by a fit to HSE06's own levels at 42 k-points. Near the edges the fit misses a point that is left out of it by about 2 meV, on average.", "The bands have a gap of 1.19 eV, against a gap of 0.97 eV in r²SCAN with spin–orbit coupling.", "Within 0.3 eV of their bottom, the conduction bands have minima at the zone-boundary point k = (0, 1, 0) (one valley). Here k is in the reciprocal axes of the conventional cell. Valleys with a barrier of under 15 meV between them count as one. Where two bands cross, the interpolation can make the crossing look like a valley.", "The sums count the calculated bands' states within 1.2 eV of the band edges, with BoltzTraP2's limit on the Fermi function's argument (fd._FD_XMAX) set to 60. For the second set, our script finds the mean squared velocity at each energy in bins of 0.005 meV, on up to eight randomly shifted k-meshes.", "BoltzTraP2 interpolated the bands from 385 k-points that symmetry leaves distinct, and misses further points near the edges by about 3 meV. The crystal's lattice planes lie up to 8.7 Å apart, so each k-point near a band edge was put on a line of 16 across the zone, at right angles to those planes. As a check, the sums were repeated with lines of half as many, and with a Fourier series that is smoother from one line to the next, each time with other random shifts. That changes the given tables of Seebeck coefficients and conductivities by 5% or less, with a coefficient's size taken as at least 86 μV/K and at most 500.", "The undoped values hang on the gap, and the coefficient above all on the assumption that electrons and holes have the same relaxation time. At 600 and 900 K they hold only for a perfect crystal, since a real one's defects can outnumber so few carriers. At 300 K so few carriers cross the gap that they aren't given.", "The values without an axis are for grains of all orientations side by side. It can conduct under 5% as well along b as it does at best, so the coefficient there is of little use, and a few carriers of the other sign can set it."]}, "run_times": {"this_property": ["r²SCAN single point, 2 runs (10 atoms): 9 s (36 k-points) and 18 s (160 k-points) on 4 vCPUs (AMD EPYC).", "r²SCAN single point with band energies, 2 runs (10 atoms, 36 k-points): 15 s (bands at 17 k-points) and 26 s (bands at 62 k-points) on 4 vCPUs (AMD EPYC).", "r²SCAN+SOC single point with band energies, 5 runs (10 atoms, 36 k-points): from 10 s (bands at 18 k-points) to 76 s (bands at 81 k-points) on 16 vCPUs, summing to 3.4 min.", "Gaussian-process model of a hybrid's correction to the bands, 3 runs: 1 to 2 s each on 4 vCPUs (Intel Xeon), summing to 5 s.", "HSE06+SOC single point with band energies, 3 runs (10 atoms, 36 k-points, light settings): from 70 s (bands at 9 k-points) to 3.0 min (bands at 12 k-points) on 32 vCPUs, summing to 6.8 min.", "r²SCAN+SOC single point with band energies, 2 runs (10 atoms, 36 k-points, bands at 94 k-points): 2.5 min each on 16 vCPUs (Intel Xeon).", "BoltzTraP2, band interpolation and Boltzmann transport, 3 runs (10 atoms, 16 bands): from 11 s (306 irreducible k-points) to 13 s (385 irreducible k-points) on 4 vCPUs (AMD EPYC), summing to 36 s.", "BoltzTraP2, band interpolation and search for valleys (10 atoms, 16 bands, 203 irreducible k-points): 3 s on 4 vCPUs (AMD EPYC).", "Together these used 6.0 vCPU-hours."]}}